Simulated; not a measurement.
{"subject": "AlSb with Si on 1.56% of the Al sites (2.7×10²⁰ cm⁻³)", "series": ["Dopants on 1.56% of the Al sites of AlSb (2.7×10²⁰ cm⁻³)", "Si on Al in AlSb"], "host": {"name": "AlSb", "space_group": "F-43m", "conventional_vectors_ang": {"a": [6.158, 0.0, 0.0], "b": [0.0, 0.0, 6.158], "c": [0.0, -6.158, 0.0]}, "about": "Its lattice was relaxed beforehand in our DFT code, with r²SCAN+rVV10.", "conduction_edge_at": "0.88 of the way from Γ to X", "valence_edge_at": "Γ"}, "cell": {"about": "One neutral dopant in a periodic cell with the undoped lattice, so the dopants form an ordered array, all of them substitutional, with no pairs, clusters or compensating defects. It doesn't show whether so much can be dissolved, or how much of it would be active in a real sample. In particular, one neutral dopant can't form a negative DX centre by taking another's electron.", "formula": "Al63Sb64Si", "nearest_dopants_apart_ang": 17.4, "vectors_ang": [[0.0, 12.316, 12.316], [12.316, 0.0, 12.316], [12.316, 12.316, 0.0]]}, "structure": {"method": "r²SCAN in VASP 6.6.1 (our patched build), on a k-mesh of 3×3×3, through Γ, with our own optimiser. PBEsol first relaxed 6 starts with no symmetry in a cell of 64 atoms: the dopant on its site, with its neighbours moved out or in, with a bond broken in either of two ways, and shaken. r²SCAN then relaxed the lowest few there, each with the symmetry that it nearly had, and the best once more with no symmetry and a bond stretched. The lowest, and up to three others that might be lower at this concentration, were then relaxed in this cell. A form with less symmetry is taken only if it's lower by about 0.03 eV. In r²SCAN, a dopant whose valence differs from the replaced atom's began with a moment, and unless one is given lost it, or was lower without it. A hybrid's own relaxation, which wasn't run, might trap a carrier that this leaves free.", "site": "Al site, beside 4 Sb", "point_group": "-43m", "keeps_the_site's_symmetry": true, "dopant's_move_ang": 0.0, "bonds_ang": ["Sb 2.661", "Sb 2.661", "Sb 2.661", "Sb 2.661"], "the_replaced_atom's_bonds_ang": ["Sb 2.667", "Sb 2.667", "Sb 2.667", "Sb 2.667"], "atoms_near_the_dopant_ang": ["Si 0.000 0.000 0.000", "Sb 1.536 -1.536 -1.536", "Sb 1.536 1.536 1.536", "Sb -1.536 -1.536 1.536", "Sb -1.536 1.536 -1.536"]}, "lattice_strain": {"method": "r²SCAN in VASP 6.6.1 (our patched build): the doped cell's stress, less the undoped cell's and corrected for the plane waves' cutoff and the forces left on its atoms, over the host's stiffness. This is the strain that would free the cell, to first order, averaged over the dopant's orientations. It includes the free carriers' own effect. The bands below are at the undoped lattice, and the gap's further change is the undoped host's under this strain, in r²SCAN.", "known_error": "Against measured lattices, for 17 dopants in Si, Ge, diamond, GaAs, GaSb and two oxides, the median error in the strain over the dopants' density was 0.25 Å³, or 9%, with every sign right, which passed our check. In those oxides, Nb's in SrTiO₃ was 1% too large, and Sn's in In₂O₃ 37% too small. It has no layered host.", "mean_linear_strain_percent": -0.01, "linear_strain_over_the_dopants'_density_ang3": -0.37, "gap's_further_change_eV": 0.0}, "bands": {"method": "Each method is a self-consistent run in VASP 6.6.1 (our patched build) on the structure above, with a Gaussian smearing of 0.08 eV and no spin–orbit coupling. Our own script unfolds its orbitals by projecting them on the host's Bloch states. A doped cell's band edge is where most of the weight of the host's edge state has gone, so the dopant's own states may lie in the gap beyond it. Where the dopant splits degenerate states, an edge or valley is the mean of those that fold onto one k-point of the cell. Changes are from the same cell with no dopant, and an edge's own shift is against the mean potential at the cores of the host's atoms beyond the dopant's neighbours. A share on an atom is that of the weight within all the atoms' spheres. Carriers count as free where over half of their orbital (or 35%, if that gives a whole number of them) lies on the host's few states nearest the edge, or nearly all on its nearest dozen, and the edge itself holds some. Two filled orbitals that share one such state evenly count as one. The plane waves reach 330 eV, with the PAW files Al_GW, Sb_GW and Si_GW. Levels are from the doped cell's valence edge, and their ranges are over the k-points that were run. The dopant's own are the states with over a quarter of their weight on it, within the energies that were looked at. For these levels, an edge that isn't well defined is taken as the undoped cell's, aligned by the potential at the cores, or, in a cell with no free carriers or partly filled band, as its lowest empty level, if that is higher.", "known_error": "Which of a dopant's carriers are bound, and its own levels, weren't checked against measurements, and one dopant in a cell can't be a mixture of charge states. Mo on 6.25% of In₂O₃'s In sites has no free electrons here in HSE06, though measured Mo-doped films have 2 to 5×10²⁰ cm⁻³. In our tests on F in ZnO and Al in Si, a cutoff of 620 eV with finer grids moved the meta-GGAs' change of gap, Fermi level and mass by at most 1%. For Al in 54 atoms of Si, a finer k-mesh moved HSE06's by 3%, 1% and under 1%. The array's shape matters. For 147 dopants in two shapes of cell, scaled to one concentration, r²SCAN's change of gap differed by a median of 0.012 eV (28% of it), and for one in ten by over 0.04 eV, or more than its own size.", "r²SCAN, a meta-GGA": {"k_mesh": "3×3×3, through Γ", "spin": "It was started with a moment, and lost it.", "outcome": "It gives no free carriers to the host's bands. The Fermi level lies in a partly filled band of the dopant's own making.", "undoped_gap_eV": 1.469, "conduction_edge": {"note": "It isn't well defined, since the dopant spreads its weight over levels that lie well apart.", "split_between": [{"shift_eV": -0.179, "weight_percent": 20}, {"shift_eV": 0.012, "weight_percent": 77}]}, "valence_edge": {"shift_eV": -0.011, "weight_kept_percent": 100, "on_the_dopant_percent": 0.1}, "next_valleys": [{"band": "conduction", "at": "L", "from_the_edge_when_undoped_eV": 0.229, "change_eV": null}, {"band": "conduction", "at": "Γ", "from_the_edge_when_undoped_eV": 0.626, "change_eV": null}], "impurity_bands_in_the_gap": [{"mean_eV": 1.39, "range_eV": [1.1, 1.48], "filled_percent": 49, "on_the_dopant_percent": 18, "on_its_neighbours_percent": 40, "can_hold_electrons": 2}], "energies_looked_at_eV": [-1.1, 2.9], "notes": ["It may also have a state with a moment, as another method does. Their energies weren't compared."]}, "TASK, a meta-GGA made for band gaps": {"k_mesh": "3×3×3, through Γ", "spin": "It was started with a moment, and the array's moments are all parallel. An edge's level is the two spins' mean.", "outcome": "It gives no free carriers to the host's bands. The Fermi level lies in a partly filled band of the dopant's own making.", "moment_bohr_magnetons": {"cell": 0.82, "in_the_dopant's_sphere": 0.13, "in_its_neighbours'": 0.21}, "undoped_gap_eV": 2.083, "conduction_edge": {"note": "It isn't well defined, since the dopant spreads its weight over levels that lie well apart.", "split_in_the_minority_spin_between": [{"shift_eV": -0.148, "weight_percent": 24}, {"shift_eV": 0.02, "weight_percent": 73}]}, "valence_edge": {"shift_eV": -0.009, "weight_kept_percent": 100, "on_the_dopant_percent": 0.2, "minority_spin_over_majority_eV": 0.005}, "next_valleys": [{"band": "conduction", "at": "L", "from_the_edge_when_undoped_eV": 0.373, "change_eV": null}, {"band": "conduction", "at": "Γ", "from_the_edge_when_undoped_eV": 0.956, "change_eV": null}], "impurity_bands_in_the_gap": [{"spin": "majority", "mean_eV": 1.77, "range_eV": [1.5, 1.85], "filled_percent": 91, "on_the_dopant_percent": 20, "on_its_neighbours_percent": 48, "can_hold_electrons": 1}, {"spin": "minority", "mean_eV": 2.03, "range_eV": [1.78, 2.11], "filled_percent": 9, "on_the_dopant_percent": 18, "on_its_neighbours_percent": 41, "can_hold_electrons": 1}], "energies_looked_at_eV": [-1.1, 3.5]}, "LAK, a meta-GGA made for gaps and bonding": {"k_mesh": "3×3×3, through Γ", "spin": "It was started with a moment, and lost it.", "outcome": "It gives no free carriers to the host's bands. The Fermi level lies in a partly filled band of the dopant's own making.", "undoped_gap_eV": 1.645, "conduction_edge": {"note": "It isn't well defined, since the dopant spreads its weight over levels that lie well apart.", "split_between": [{"shift_eV": -0.185, "weight_percent": 20}, {"shift_eV": 0.014, "weight_percent": 76}]}, "valence_edge": {"shift_eV": -0.013, "weight_kept_percent": 99, "on_the_dopant_percent": 0.2}, "next_valleys": [{"band": "conduction", "at": "L", "from_the_edge_when_undoped_eV": 0.216, "change_eV": null}, {"band": "conduction", "at": "Γ", "from_the_edge_when_undoped_eV": 0.706, "change_eV": null}], "impurity_bands_in_the_gap": [{"mean_eV": 1.56, "range_eV": [1.29, 1.65], "filled_percent": 50, "on_the_dopant_percent": 17, "on_its_neighbours_percent": 40, "can_hold_electrons": 2}], "energies_looked_at_eV": [-1.1, 3.0], "notes": ["It may also have a state with a moment, as another method does. Their energies weren't compared."]}, "no_result": {"HSE06": "It wasn't run in this cell."}, "agreement": "The methods agree on the number of free carriers."}, "run_times": ["PBEsol relaxation of a doped cell in VASP, 6 runs (64 atoms): 258 to 542 s each on 8 vCPUs (AMD EPYC, Intel Xeon).", "r²SCAN relaxation of a doped cell in VASP (64 atoms): 422 s on 16 vCPUs (Intel Xeon).", "r²SCAN relaxation of a doped cell in VASP, 3 runs (64 to 128 atoms): 1,050 to 2,124 s each on 32 vCPUs (AMD EPYC).", "r²SCAN bands of the doped cell in VASP, 2 runs (128 atoms): 2,143 to 2,718 s each on 32 vCPUs (Intel Xeon).", "r²SCAN bands of the undoped cell in VASP (128 atoms): 1,173 s on 32 vCPUs (AMD EPYC).", "TASK bands of the doped cell in VASP (128 atoms): 2,952 s on 32 vCPUs (Intel Xeon).", "TASK bands of the undoped cell in VASP (128 atoms): 1,210 s on 32 vCPUs (AMD EPYC).", "LAK bands of the doped cell in VASP (128 atoms): 3,511 s on 32 vCPUs (Intel Xeon).", "LAK bands of the undoped cell in VASP (128 atoms): 1,314 s on 32 vCPUs (Intel Xeon).", "r²SCAN stress of the doped cell in VASP (128 atoms): 2,913 s on 32 vCPUs (AMD EPYC).", "r²SCAN stress of the undoped cell in VASP (128 atoms): 1,683 s on 32 vCPUs (AMD EPYC)."]}